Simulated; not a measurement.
{"formula": "BaPd2Si2", "space_group": "Cmcm", "property": "surface energy and work function", "of": {"face": "(1 1 0)", "termination": "2 Si, with BaPd2 at 0.49 Å beneath it as cut"}, "method": {"name": "r²SCAN on a slab", "program": "dft", "known_error": "In our r²SCAN tests, work functions were 0.2 eV too low on average and up to 0.7 (37 faces of 16 crystals), and five elements' mean surface energies within 21% of measurement; compounds' are untested."}, "notes": ["The surface stress is rough: in our test on one face of a metal, it went from 0.8 to 1.9 N/m with the mesh and the thickness.", "The cut breaks 7.8 Ba–Si (3.40 Å), 7.8 Pd–Si (2.45 Å), 3.9 Pd–Pd (2.89 Å) and 3.9 Si–Si (2.58 Å) bonds per nm², besides 7.8 Ba–Si (4.08 Å) contacts, for the two new faces together.", "The slab is bare and stoichiometric. A learned potential (PET-OMat) chose its cut and starting positions, from which r²SCAN relaxed it. A reconstruction may have been missed, and no other thickness was tried."], "caution": "The crystal's structure or ground state is in some doubt; see the notes after the results.", "structure": {"cell": {"a": 6.993, "b": 5.623, "c": 11.488}, "sites": [["Ba", "4c", 0, 0.2072, 0.25], ["Pd", "8e", 0.2028, 0, 0], ["Si", "8f", 0, 0.3163, 0.5676]], "relaxed_in": "r²SCAN", "starting_structure": "a calculated one, made by putting other elements into a structure from the Materials Project or the Crystallography Open Database and relaxing it with the learned potential PET-OMat", "slab": {"atoms": 30, "thickness_A": 13.1, "surface_cell": {"a": 4.49, "b": 11.49, "gamma": 90.0}}}, "values": {"surface_energy_J_per_m2": 1.1, "work_function_eV": 4.27, "tensile_surface_stress_averaged_over_directions_N_per_m": 1.0, "outer_atoms_move_out_from_slab_middle_A": {"Si": -0.06}}, "ground_state": {"method": "r²SCAN", "program": "dft", "energy_above_hull_meV_per_atom": 22, "magnetic_order": "none"}, "notes_on_the_results": {"notes": ["The remaining notes are on the crystal's structure and ground state.", "The crystal lies 22 meV per atom above another structure of this formula, one built by analogy with a form of BaPt₂Si₂, in space group C2/c."]}, "run_times": {"this_property": ["The learned potential PET-OMat, first guess at the structure, which DFT may not use (10 atoms): 9 s on 4 vCPUs (AMD EPYC).", "The learned potential PET-OMat, screening and relaxations of candidate slabs, 3 runs (at most 112 atoms): from 43 s (1 face) to 4.9 min (13 faces) on 16 vCPUs (Intel Xeon), summing to 6.5 min.", "r²SCAN relaxation in a fixed cell, 3 runs (cell with vacuum): from 28 s (20 atoms, 42 k-points, 5 steps) to 2.4 min (30 atoms, 27 k-points, 6 steps) on 16 vCPUs, summing to 3.5 min.", "r²SCAN single point, 6 runs: from 22 s (20 atoms, 80 k-points, cell with vacuum) to 1.8 min (10 atoms, 1,040 k-points) on 16 vCPUs, summing to 6.3 min.", "Together these used 4.3 vCPU-hours.", "These runs were for 3 cuts of its faces together."]}}